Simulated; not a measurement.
{"series": "Ti adatoms at steps of Pt", "what_changes": "the step", "about": "These values are gathered from the members' own records, and the series may have further members that aren't given here. A pair of members is compared in the methods that have both. The methods disagree on it if two put it in opposite orders, each by more than any stated margin, and it's otherwise too close to tell if one is within that margin. Signs are counted likewise. A percentage is null where the mean size is within the margin. Agreement between methods doesn't show that they're right.", "quantities": [{"quantity": "barrier for hopping along the step's foot, in eV", "methods_and_checks": ["Plane-wave PAW in the DFT code. Sites and paths were searched on a learned potential that was corrected to each member's first method, and were converged in every semilocal one, while any hybrid's values are single points. The steps lie only four to six rows apart, and wider terraces weren't tried. That, the slab's thinness and its k-mesh can each move a small value by a large part of itself. A barrier for hopping is the highest saddle on the lowest route that was found from the adatom's lowest site to a copy of it, less that site's energy. Against 5 measured barriers along steps, r²SCAN+rVV10's median error is 35% (0.27 eV), and against 10 measured Ehrlich–Schwoebel barriers it is 0.15 eV (120% of their mean size), with 0.68 eV the worst. PBEsol's are 39% and 136%, and RPBE's 30% and 98%. Always guessing the median measured value would err by 18% and 0.05 eV (44%), so both miss our marks. It was noticed afterwards that one measured descent probably counts from a trap at the step's brink. Counted so, r²SCAN+rVV10's median error falls to 0.10 eV (85%), which still misses. Real steps have kinks, at which descent can be easier."], "members": [{"member": "a B step (with a triangular microfacet) of Pt(111)", "note": "Its own record lists a doubt, and the adatom is only metastable on the surface.", "PBEsol": 0.378, "r²SCAN+rVV10": 0.419, "RPBE": 0.307}, {"member": "a close-packed step of Pt(100)", "note": "Its own record lists a doubt, and the adatom is only metastable on the surface.", "r²SCAN+rVV10": 0.953, "PBEsol": 0.962, "RPBE": 0.874}, {"member": "an A step (with a square microfacet) of Pt(111)", "note": "Its own record lists a doubt.", "PBEsol": 0.878, "r²SCAN+rVV10": 0.839, "RPBE": 0.796}], "agreement": {"margin": 0.02, "all methods": {"on_each_member's_sign": {"agree": 3, "disagree": 0}, "on_each_pair's_order": {"agree": 3, "disagree": 0}}, "r²SCAN+rVV10 against PBEsol": {"on_each_member's_sign": {"agree": 3, "disagree": 0}, "on_each_pair's_order": {"agree": 3, "disagree": 0}, "mean_difference": -0.00233, "mean_absolute_difference_as_percent_of_the_mean_size": 4.0, "mean_absolute_difference_in_changes_between_members_as_percent_of_their_mean_size": 13.7}, "RPBE against PBEsol": {"on_each_member's_sign": {"agree": 3, "disagree": 0}, "on_each_pair's_order": {"agree": 3, "disagree": 0}, "mean_difference": -0.0803, "mean_absolute_difference_as_percent_of_the_mean_size": 10.9, "mean_absolute_difference_in_changes_between_members_as_percent_of_their_mean_size": 2.9}}}, {"quantity": "Ehrlich–Schwoebel barrier, by a hop, in eV", "methods_and_checks": ["Plane-wave PAW in the DFT code. Sites and paths were searched on a learned potential that was corrected to each member's first method, and were converged in every semilocal one, while any hybrid's values are single points. The steps lie only four to six rows apart, and wider terraces weren't tried. That, the slab's thinness and its k-mesh can each move a small value by a large part of itself. An Ehrlich–Schwoebel barrier is the descent's saddle less that of the terrace's hop. Against 5 measured barriers along steps, r²SCAN+rVV10's median error is 35% (0.27 eV), and against 10 measured Ehrlich–Schwoebel barriers it is 0.15 eV (120% of their mean size), with 0.68 eV the worst. PBEsol's are 39% and 136%, and RPBE's 30% and 98%. Always guessing the median measured value would err by 18% and 0.05 eV (44%), so both miss our marks. It was noticed afterwards that one measured descent probably counts from a trap at the step's brink. Counted so, r²SCAN+rVV10's median error falls to 0.10 eV (85%), which still misses. Real steps have kinks, at which descent can be easier."], "members": [{"member": "a B step (with a triangular microfacet) of Pt(111)", "note": "Its own record lists a doubt, and the adatom is only metastable on the surface.", "PBEsol": 0.634, "r²SCAN+rVV10": 0.745, "RPBE": 0.658}, {"member": "a close-packed step of Pt(100)", "note": "Its own record lists a doubt, and the adatom is only metastable on the surface.", "r²SCAN+rVV10": 0.503, "PBEsol": 0.485, "RPBE": 0.418}, {"member": "an A step (with a square microfacet) of Pt(111)", "note": "Its own record lists a doubt.", "PBEsol": 0.622, "r²SCAN+rVV10": 0.715, "RPBE": 0.63}], "agreement": {"margin": 0.02, "all methods": {"on_each_member's_sign": {"agree": 3, "disagree": 0}, "on_each_pair's_order": {"agree": 2, "disagree": 0, "too_close_to_tell": 1}}, "r²SCAN+rVV10 against PBEsol": {"on_each_member's_sign": {"agree": 3, "disagree": 0}, "on_each_pair's_order": {"agree": 2, "disagree": 0, "too_close_to_tell": 1}, "mean_difference": 0.074, "mean_absolute_difference_as_percent_of_the_mean_size": 12.8, "mean_absolute_difference_in_changes_between_members_as_percent_of_their_mean_size": 62.4}, "RPBE against PBEsol": {"on_each_member's_sign": {"agree": 3, "disagree": 0}, "on_each_pair's_order": {"agree": 2, "disagree": 0, "too_close_to_tell": 1}, "mean_difference": -0.0117, "mean_absolute_difference_as_percent_of_the_mean_size": 5.7, "mean_absolute_difference_in_changes_between_members_as_percent_of_their_mean_size": 61.1}}}, {"quantity": "Ehrlich–Schwoebel barrier, by exchange, in eV", "methods_and_checks": ["Plane-wave PAW in the DFT code. Sites and paths were searched on a learned potential that was corrected to each member's first method, and were converged in every semilocal one, while any hybrid's values are single points. The steps lie only four to six rows apart, and wider terraces weren't tried. That, the slab's thinness and its k-mesh can each move a small value by a large part of itself. An Ehrlich–Schwoebel barrier is the descent's saddle less that of the terrace's hop. Against 5 measured barriers along steps, r²SCAN+rVV10's median error is 35% (0.27 eV), and against 10 measured Ehrlich–Schwoebel barriers it is 0.15 eV (120% of their mean size), with 0.68 eV the worst. PBEsol's are 39% and 136%, and RPBE's 30% and 98%. Always guessing the median measured value would err by 18% and 0.05 eV (44%), so both miss our marks. It was noticed afterwards that one measured descent probably counts from a trap at the step's brink. Counted so, r²SCAN+rVV10's median error falls to 0.10 eV (85%), which still misses. Real steps have kinks, at which descent can be easier."], "members": [{"member": "a B step (with a triangular microfacet) of Pt(111)", "note": "Its own record lists a doubt, and the adatom is only metastable on the surface.", "PBEsol": 0.038, "r²SCAN+rVV10": -0.022, "RPBE": 0.016}, {"member": "a close-packed step of Pt(100)", "note": "Its own record lists a doubt, and the adatom is only metastable on the surface.", "r²SCAN+rVV10": -0.688, "PBEsol": -0.604, "RPBE": -0.741}, {"member": "an A step (with a square microfacet) of Pt(111)", "note": "Its own record lists a doubt.", "PBEsol": -0.023, "r²SCAN+rVV10": -0.034, "RPBE": -0.077}], "agreement": {"margin": 0.02, "all methods": {"on_each_member's_sign": {"agree": 2, "disagree": 1}, "on_each_pair's_order": {"agree": 2, "disagree": 0, "too_close_to_tell": 1}}, "r²SCAN+rVV10 against PBEsol": {"on_each_member's_sign": {"agree": 2, "disagree": 1}, "on_each_pair's_order": {"agree": 2, "disagree": 0, "too_close_to_tell": 1}, "mean_difference": -0.0517, "mean_absolute_difference_as_percent_of_the_mean_size": 23.3, "mean_absolute_difference_in_changes_between_members_as_percent_of_their_mean_size": 11.4}, "RPBE against PBEsol": {"on_each_member's_sign": {"agree": 2, "disagree": 0, "too_close_to_tell": 1}, "on_each_pair's_order": {"agree": 3, "disagree": 0}, "mean_difference": -0.071, "mean_absolute_difference_as_percent_of_the_mean_size": 32.0, "mean_absolute_difference_in_changes_between_members_as_percent_of_their_mean_size": 17.9}}}, {"quantity": "energy at the step's foot, from the terrace, in eV", "methods_and_checks": ["Plane-wave PAW in the DFT code. Sites and paths were searched on a learned potential that was corrected to each member's first method, and were converged in every semilocal one, while any hybrid's values are single points. The steps lie only four to six rows apart, and wider terraces weren't tried. That, the slab's thinness and its k-mesh can each move a small value by a large part of itself. It is negative where the step's foot binds the adatom more strongly than the terrace does. It wasn't checked against measurements."], "members": [{"member": "a B step (with a triangular microfacet) of Pt(111)", "note": "Its own record lists a doubt, and the adatom is only metastable on the surface.", "PBEsol": -0.822, "r²SCAN+rVV10": -0.84, "RPBE": -0.671}, {"member": "a close-packed step of Pt(100)", "note": "Its own record lists a doubt, and the adatom is only metastable on the surface.", "r²SCAN+rVV10": -0.346, "PBEsol": -0.336, "RPBE": -0.288}, {"member": "an A step (with a square microfacet) of Pt(111)", "note": "Its own record lists a doubt.", "PBEsol": -1.203, "r²SCAN+rVV10": -1.221, "RPBE": -1.05}], "agreement": {"margin": 0.02, "all methods": {"on_each_member's_sign": {"agree": 3, "disagree": 0}, "on_each_pair's_order": {"agree": 3, "disagree": 0}}, "r²SCAN+rVV10 against PBEsol": {"on_each_member's_sign": {"agree": 3, "disagree": 0}, "on_each_pair's_order": {"agree": 3, "disagree": 0}, "mean_difference": -0.0153, "mean_absolute_difference_as_percent_of_the_mean_size": 1.9, "mean_absolute_difference_in_changes_between_members_as_percent_of_their_mean_size": 0.9}, "RPBE against PBEsol": {"on_each_member's_sign": {"agree": 3, "disagree": 0}, "on_each_pair's_order": {"agree": 3, "disagree": 0}, "mean_difference": 0.117, "mean_absolute_difference_as_percent_of_the_mean_size": 14.9, "mean_absolute_difference_in_changes_between_members_as_percent_of_their_mean_size": 12.1}}}, {"quantity": "adsorption energy at the step's foot, in eV", "methods_and_checks": ["Plane-wave PAW in the DFT code. Sites and paths were searched on a learned potential that was corrected to each member's first method, and were converged in every semilocal one, while any hybrid's values are single points. The steps lie only four to six rows apart, and wider terraces weren't tried. That, the slab's thinness and its k-mesh can each move a small value by a large part of itself. An adsorption energy is from the clean slab and the free atom, and is negative where the atom binds. Against 26 measured adsorption energies of metal atoms, nearly all on metals, r²SCAN+rVV10's median error is 26% (0.53 eV; always guessing the measured median gives 15%), and it binds too strongly in 21. That misses our mark of 10%."], "members": [{"member": "a B step (with a triangular microfacet) of Pt(111)", "note": "Its own record lists a doubt, and the adatom is only metastable on the surface.", "PBEsol": -8.109, "r²SCAN+rVV10": -7.354, "RPBE": -6.866}, {"member": "a close-packed step of Pt(100)", "note": "Its own record lists a doubt, and the adatom is only metastable on the surface.", "r²SCAN+rVV10": -7.918, "PBEsol": -8.627, "RPBE": -7.386}, {"member": "an A step (with a square microfacet) of Pt(111)", "note": "Its own record lists a doubt.", "PBEsol": -8.494, "r²SCAN+rVV10": -7.698, "RPBE": -7.253}], "agreement": {"margin": 0.02, "all methods": {"on_each_member's_sign": {"agree": 3, "disagree": 0}, "on_each_pair's_order": {"agree": 3, "disagree": 0}}, "r²SCAN+rVV10 against PBEsol": {"on_each_member's_sign": {"agree": 3, "disagree": 0}, "on_each_pair's_order": {"agree": 3, "disagree": 0}, "mean_difference": 0.753, "mean_absolute_difference_as_percent_of_the_mean_size": 9.0, "mean_absolute_difference_in_changes_between_members_as_percent_of_their_mean_size": 16.8}, "RPBE against PBEsol": {"on_each_member's_sign": {"agree": 3, "disagree": 0}, "on_each_pair's_order": {"agree": 3, "disagree": 0}, "mean_difference": 1.24, "mean_absolute_difference_as_percent_of_the_mean_size": 14.8, "mean_absolute_difference_in_changes_between_members_as_percent_of_their_mean_size": 0.4}}}]}